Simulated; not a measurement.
{"formula": "Sr2Au3Al4Si", "space_group": "P-4m2", "property": "electric field gradients and quadrupole couplings", "method": {"name": "r²SCAN", "program": "dft", "known_error": "These runs use's own PAW data, which differ from the ground state's."}, "notes": ["The gradients are for atoms at rest. Vzz is the tensor's principal value of largest size. A coupling is the size of eQVzz/h, for the isotope's tabulated quadrupole moment Q (Stone, IAEA, INDC(NDS)-0833, 2021). A site's number counts its element's sites in the structure's order.", "Spin–orbit coupling is left out, which can move the gradients at and beside Au. In our tests it moved some heavy elements' by next to nothing, and Bi's in Bi₂Se₃ by over half."], "caution": "Some of these results are doubtful; see the notes after them.", "values": {"sites": {"Sr": {"Vzz_1e21_V_per_m2": 2.75, "asymmetry": 0.78, "isotope": "87Sr", "quadrupole_coupling_size_MHz": 20.3, "highest_NQR_line_MHz": 3.21}, "Au1": {"Vzz_1e21_V_per_m2": -16.1, "asymmetry": 0.0, "Vzz_axis": "along c", "isotope": "197Au", "quadrupole_coupling_size_MHz": 213, "highest_NQR_line_MHz": 106}, "Au2": {"Vzz_1e21_V_per_m2": 2.07, "asymmetry": 0.47, "Vzz_axis": "at right angles to c", "isotope": "197Au", "quadrupole_coupling_size_MHz": 27.4, "highest_NQR_line_MHz": 14.2}, "Al1": {"Vzz_1e21_V_per_m2": -0.46, "asymmetry": 0.0, "isotope": "27Al", "quadrupole_coupling_size_MHz": 1.64, "highest_NQR_line_MHz": 0.492}, "Al2": {"Vzz_1e21_V_per_m2": -0.13, "asymmetry": 0.0, "isotope": "27Al", "quadrupole_coupling_size_MHz": 0.461, "highest_NQR_line_MHz": 0.138}, "Al3": {"Vzz_1e21_V_per_m2": 0.76, "asymmetry": 0.4, "isotope": "27Al", "quadrupole_coupling_size_MHz": 2.69, "highest_NQR_line_MHz": 0.784}, "Si": {"Vzz_1e21_V_per_m2": -4.6, "asymmetry": 0.0}}}, "structure": {"cell": {"a": 4.43, "c": 10.662}, "sites": [["Sr", "2g", 0, 0.5, 0.2466], ["Au", "1a", 0, 0, 0], ["Au", "2g", 0, 0.5, 0.6293], ["Al", "1c", 0.5, 0.5, 0.5], ["Al", "1d", 0, 0, 0.5], ["Al", "2g", 0, 0.5, 0.8695], ["Si", "1b", 0.5, 0.5, 0]], "relaxed_in": "r²SCAN", "starting_structure": "a calculated one from the Alexandria database"}, "ground_state": {"method": "r²SCAN", "program": "dft", "energy_above_hull_meV_per_atom": 48, "magnetic_order": "none"}, "notes_on_the_results": {"notes": ["At Au2, a coarser mesh of k-points changes the gradient by 8%.", "By Löwdin's projections in the DFT code, Au1's d orbitals hold 9.59 electrons, and dxy + dx²−y² − (dxz + dyz)/2 − dz² is 0.00, with z along the axis of Vzz; Au2's d orbitals hold 9.55 electrons, and dxy + dx²−y² − (dxz + dyz)/2 − dz² is 0.00, with z along the axis of Vzz. These counts move charge from anions to cations, so they compare only between sites with like neighbours, and to about 0.03 electron. A positive imbalance makes Vzz more positive, but uneven p orbitals, which aren't counted, often outweigh it.", "The gradient at Au1 and Au2 is less sure than the known error says. Those of linear gold(I) were 11 to 38% too small, and those of square-planar gold(III) up to 1.9 mm/s off, most of all where the measured one is near zero.", "At Sr, Al1, Al2, Al3 and Si, a coarser mesh of k-points may change the gradient by up to a quarter, or by 0.04 × 10²¹ V/m² where it is small."]}, "run_times": {"this_property": ["r²SCAN single point with electric field gradients (10 atoms, 1,960 k-points): 2.5 min on 4 vCPUs (Intel Xeon).", "r²SCAN single point with electric field gradients on a coarser k-mesh as a check (10 atoms, 864 k-points): 2.2 min on 4 vCPUs (Intel Xeon).", "r²SCAN single point (10 atoms, 432 k-points): 31 s on 4 vCPUs (AMD EPYC).", "Together these used 21 vCPU-minutes."]}}